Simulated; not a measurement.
{"formula": "TlPtH2Cl8", "space_group": "C2/m", "property": "effective masses", "method": {"name": "r²SCAN+rVV10 without spin–orbit coupling or phonons, as the bare bands' conductivity masses, averaged over each edge's carriers at 300 K", "program": "The DFT code and BoltzTraP2 26.3.1"}, "notes": ["A carrier's mass is the harmonic mean over directions.", "The distance to the next band is the least at one k-point, among the states within 0.1 eV of the edge.", "The masses are averaged over magnetic domains.", "The moments are held in their order, which a real crystal may have lost at 300 K. Another order, even of nearly the same energy, can halve or double a heavy mass.", "Values are capped at 50 mₑ. A heavier mass is only rough, and the interpolation's noise can make it far too light.", "The remaining notes are on the crystal's structure and ground state.", "r²SCAN+rVV10 can choose the wrong magnetic order, or give one to a crystal that really has none."], "caution": "Some of these results are doubtful; see the notes after them.", "values": {"electron_mass_mₑ": 9.8, "electron_masses_by_direction_mₑ": {"along c": 3.8, "along b": 30, "normal to the bc plane": "over 50"}, "electron_density_of_states_mass_mₑ": 9.7, "effective_density_of_conduction_states_at_300_K_per_cm3": 7.6e+20, "distance_to_the_next_conduction_band_of_its_spin_eV": 0.86, "hole_mass_mₑ": 11, "hole_masses_by_direction_mₑ": {"at 5° from c": 4.8, "at 5° from the normal to the bc plane": 34, "along b": 34}, "hole_density_of_states_mass_mₑ": 7.7, "effective_density_of_valence_states_at_300_K_per_cm3": 5.4e+20, "distance_to_the_next_valence_band_of_its_spin_eV": 0.24}, "structure": {"cell": {"a": 10.024, "b": 7.208, "c": 7.703, "beta": 95.47}, "sites": [["Tl", "2a", 0, 0, 0], ["Pt", "2c", 0, 0, 0.5], ["H", "4i", 0.2731, 0, 0.7846], ["Cl", "4i", 0.2336, 0, 0.5242], ["Cl", "4i", 0.2993, 0, 0.9592], ["Cl", "8j", 0.0039, 0.2334, 0.7085]], "relaxed_in": "r²SCAN+rVV10", "starting_structure": "a calculated one from the Alexandria database"}, "ground_state": {"method": "r²SCAN+rVV10", "program": "dft", "energy_above_hull_meV_per_atom": 51, "magnetic_order": "antiferromagnetic"}, "notes_on_the_results": {"notes": ["Electrons: 3.76 mₑ along c, 30.0 along b and 150 normal to the bc plane, with a harmonic mean of 9.80. Their density-of-states mass, with all bands and valleys, is 9.68 mₑ. At the edge's own wavevector, the next band of its spin lies 1.14 eV higher. Among the states within 0.1 eV of the edge, that vertical distance falls to about 0.86 eV.", "The gap of these bands, 0.33 eV, is well under HSE06's, 0.82, so their edges may be other states than the real ones, or have other shapes.", "The magnetic cell is twice as large as the crystal's primitive cell. That folds the bands, so the next band can be the same one, brought from another wavevector.", "The remaining notes are on the crystal's structure and ground state.", "The crystal's relaxation began in space group P-1 with 12 atoms in the primitive cell, and ended within 0.03 Å of the higher symmetry of space group C2/m.", "In r²SCAN+rVV10, a gap as narrow as this crystal's is often half the real one, or less."], "on_the_method": {"known_error": "We have no test on magnets or on bands as narrow as its electrons' and holes', whose masses depend strongly on the functional, and whose real carriers often hop as small polarons."}}, "run_times": {"this_property": ["r²SCAN+rVV10 single point with band energies, 4 runs (24 atoms, 72 k-points, spin-polarised): from 28 s (bands at 55 k-points) to 2.4 min (bands at 320 k-points) on 16 vCPUs, summing to 4.8 min.", "BoltzTraP2, band interpolation and Boltzmann transport (24 atoms, 6 bands, 312 irreducible k-points): 2 s on 4 vCPUs (Intel Xeon).", "Together these used 77 vCPU-minutes."]}}